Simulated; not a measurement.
{"formula": "BaSrAg2Te2F2", "space_group": "P4mm", "property": "point defect", "of": {"defect": "Ba vacancy"}, "method": {"name": "r²SCAN supercell at one k-point, searched from several starting structures in PBEsol, corrected for its size, and set against HSE06's band edges", "program": "VASP 6.6.1, with our DFT code for the band edges and the permittivity, and pydefect 0.10.1 for the correction"}, "notes": ["Charges from +2 to −2 were calculated, in a supercell of 48 atoms whose images lie 9.9 Å apart. There, at one mean-value k-point, away from Γ, VASP relaxed 13 defect structures with PBEsol, and then, with r²SCAN, the best at each charge that the defect held. A relaxation stops, often at its first step in the second functional, once it is predicted to gain under 4 meV more in the first or 8 meV in the second, and that gain is counted. One that runs out of steps may have up to 50 meV left. The size correction (after Kumagai and Oba) uses a static permittivity of 13.2 to 13.9 by axis.", "The remaining notes are on the crystal's structure and ground state.", "r²SCAN puts Cu's and Ag's filled d levels too high, so such a compound's gap is typically 0.6 to 1.1 eV too narrow, and can close.", "With spin–orbit coupling a gap in r²SCAN is usually too narrow, so it needn't be nearer the real one than the gap without."], "caution": "Some of these results are doubtful; see the notes after them.", "structure": {"cell": {"a": 4.439, "c": 9.715}, "sites": [["Ag", "2c", 0.5, 0, 0], ["Ba", "1a", 0, 0, 0.3634], ["Sr", "1b", 0.5, 0.5, 0.6436], ["Te", "1a", 0, 0, 0.8091], ["Te", "1b", 0.5, 0.5, 0.1925], ["F", "2c", 0.5, 0, 0.5159]], "relaxed_in": "r²SCAN", "starting_structure": "a calculated one from the Open Quantum Materials Database"}, "values": {"host_band_gap_eV": 2.29, "stable_charges": [-1, -2], "further_charges_may_be_stable": true, "transition_levels": [{"charges": "-1/-2", "above_valence_band_eV": null, "below_conduction_band_eV": null}], "formation_energy_with_fermi_level_at_valence_band_top_eV": {"-1": null, "-2": 2.14}, "formation_energy_with_fermi_level_in_mid_gap_eV": -0.15, "growth_for_these_energies": {"favours_the_defect": "most", "chemical_potentials_from_elements_at_0_K_eV": {"Ba": -4.38}, "in_equilibrium_with": ["the phases into which the crystal would decompose, in its place", "elemental Te", "solid BaAgTeF from the Materials Project", "solid SrAgTeF from the Materials Project", "solid Ag₂Te from our own calculations", "solid SrF₂ from the Materials Project"]}, "opposite_growth": {"chemical_potentials_from_elements_at_0_K_eV": {"Ba": -3.81}, "in_equilibrium_with": ["the phases into which the crystal would decompose, in its place", "elemental Ag", "solid BaAgTeF from the Materials Project", "solid SrAgTeF from the Materials Project", "solid SrF₂ from the Materials Project", "solid SrTe from the Materials Project"], "adds_to_formation_energy_eV": 0.57}}, "ground_state": {"method": "r²SCAN", "program": "our DFT code", "energy_above_hull_meV_per_atom": 7, "magnetic_order": "none"}, "notes_on_the_results": {"notes": ["Aligned by the mean electrostatic potential, HSE06's valence-band top lies 0.32 eV below r²SCAN's, and its conduction-band bottom 0.07 eV above r²SCAN's, whose gap is 1.90 eV with the supercell's settings. These values leave out spin–orbit coupling, which narrows the ground state's gap by 0.20 eV. Unless it is said below, a deep level stays put while those edges move, so its depth changes by that edge's shift.", "The level (−1/−2) isn't settled: at a charge of −1, no state was found that holds its hole, but with a calculated band mass of 0.88 free-electron masses that would be bound too tightly for a hydrogen-like model. It isn't known whether the defect can turn positive.", "At a charge of −2, its 4 nearest F (at first 2.67 Å away) move about 0.25 Å outwards.", "These energies put the crystal 7 meV per atom above its competing phases of other formulas, which is within the functional's error, so it is taken as level with them, which narrows the chemical potentials' range or fixes them.", "At a charge of 0 at least one starting structure didn't settle, or rearranged the whole cell, and is left out. At a charge of 0 or above, the vacancy's holes can bond the anions around it in many ways. So further starting structures brought those anions together, or moved one towards the empty site. The most promising new structures, if any, were also relaxed in r²SCAN, and count where it finds them clearly lower. A still lower one isn't ruled out.", "These further numbers aren't settled. With a calculated band mass of 0.88 free-electron masses, a hydrogen-like model would bind the hole at a charge of −1 by roughly 0.27 eV, though it doesn't hold for so tight an orbit.", "Whether a charge more positive than −1 is stable isn't known, since that turns on an energy that this method can't give.", "These numbers aren't settled, and are only for information. With the Fermi level at the valence-band top, the formation energy came out at 1.82 eV or less at a charge of 0 and 1.89 eV or less at −1. A bound isn't a run's energy, but that of the next charge with a weakly bound carrier added.", "F₂ is taken as no richer than at 1000 K and 1 bar, and all else is at 0 K. With the Fermi level less than 1.22 eV below the conduction-band bottom its energy is below zero, so it would form until it had pushed the Fermi level back."], "on_the_method": {"known_error": "This sort of defect wasn't checked systematically, but donors' levels deeper than 0.1 eV were 0.4 eV from measured ones on average, and anion vacancies' 0.6 eV; formation energies were 0.5 eV off for Schottky and Frenkel pairs, nearly all in halides, and a like calculation of neutral oxygen vacancies was 0.8 eV off."}}, "run_times": {"this_property": ["Our DFT code, r²SCAN single point (8 atoms, 75 k-points): 8 s on 4 vCPUs (AMD EPYC).", "Our DFT code, HSE06 single point with band energies (8 atoms, 75 k-points, bands at 1 k-point): 39 s on 16 vCPUs (AMD EPYC).", "Our DFT code, r²SCAN single point with band energies (8 atoms, 147 k-points, bands at 4 k-points): 11 s on 4 vCPUs (AMD EPYC).", "Our DFT code, r²SCAN DFPT Γ-point phonons, permittivity and Born charges with their ground state (8 atoms, 72 k-points, 200-point k-mesh for the density and further k-points of its own for the field's response): 34 s on 16 vCPUs (AMD EPYC).", "pydefect, finite-size charge corrections, 6 runs: 2 to 3 s each on 4 vCPUs, summing to 13 s.", "Its runs, timed or not, include those on the perfect crystal, and any on an element, but not those behind its hull of competing phases."]}}